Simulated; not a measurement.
{"formula": "ScNiGa2", "space_group": "Cmcm", "property": "surface energy and work function", "of": {"face": "(0 0 1)", "termination": "Ga, with ScNi at 1.28 Å beneath it as cut"}, "method": {"name": "r²SCAN on a slab", "program": "our DFT code", "known_error": "In our r²SCAN tests, work functions were 0.2 eV too low on average and up to 0.7 (37 faces of 16 crystals), and five elements' mean surface energies within 21% of measurement; compounds' are untested."}, "notes": ["The slab has no spin, so any moment that Ni would take up at the face is left out.", "The surface stress is rough: in our test on one face of a metal, it went from 0.8 to 1.9 N/m with the mesh and the thickness.", "The slab is bare and stoichiometric. A learned potential (PET-OMat) chose its cut and starting positions, from which r²SCAN relaxed it. A reconstruction may have been missed, and no other thickness was tried."], "values": {"surface_energy_J_per_m2": 1.85, "work_function_eV": 4.36, "tensile_surface_stress_averaged_over_directions_N_per_m": 1.9, "outer_atoms_move_out_from_slab_middle_A": {"Ga": -0.09}}, "structure": {"cell": {"a": 4.007, "b": 9.518, "c": 6.415}, "sites": [["Sc", "4c", 0, 0.0749, 0.25], ["Ni", "4c", 0, 0.7931, 0.25], ["Ga", "8f", 0, 0.3619, 0.0504]], "relaxed_in": "r²SCAN", "starting_structure": "a measured one from the Crystallography Open Database", "slab": {"atoms": 16, "thickness_A": 12.8, "surface_cell": {"a": 4.01, "b": 5.16, "gamma": 67.2}}}, "ground_state": {"method": "r²SCAN", "program": "our DFT code", "energy_above_hull_meV_per_atom": 0, "magnetic_order": "none"}, "repeats": [{"of": "a slab", "report": ["VASP gave no result for this slab. A run needed more time or memory than it was given."]}], "notes_on_the_results": {"notes": ["The cut breaks 21.0 Sc–Ga (2.84 Å), 15.7 Ga–Ga (2.71 to 2.99 Å), 10.5 Ni–Ga (2.43 Å) and 5.2 Sc–Sc (3.51 Å) bonds per nm², for the two new faces together."]}, "run_times": {"this_property": ["The learned potential PET-OMat, first guess at the structure, which DFT may not use (8 atoms): 9 s on 4 vCPUs (Intel Xeon).", "The learned potential PET-OMat, screening and relaxations of candidate slabs, 3 runs (at most 112 atoms): from 25 s (1 face) to 2.3 min (13 faces) on 16 vCPUs, summing to 3.2 min.", "Our DFT code, r²SCAN relaxation in a fixed cell, 3 runs (cell with vacuum): from 20 s (16 atoms, 81 k-points, 5 steps) to 33 s (24 atoms, 45 k-points, 4 steps) on 16 vCPUs (AMD EPYC), summing to 79 s.", "Our DFT code, r²SCAN single point, 5 runs: from 11 s (8 atoms, 1,764 k-points) to 43 s (24 atoms, 126 k-points, cell with vacuum) on 16 vCPUs (AMD EPYC), summing to 2.0 min.", "Our DFT code, r²SCAN single point (24 atoms, 98 k-points, cell with vacuum): 3.3 min on 4 vCPUs (Intel Xeon Platinum 8259CL).", "Together these used 2.0 vCPU-hours.", "These runs were for 3 cuts of its faces together."]}}